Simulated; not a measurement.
{"formula": "BaMg2ZnIn", "space_group": "I4mm", "property": "orbital make-up of the electronic states", "method": {"name": "r²SCAN, with Löwdin's projections of the states", "program": "our DFT code", "known_error": "In our tests on 61 crystals, our DFT code and VASP agreed within 0.05 eV on a centre and 1 point on a share nine times in ten, but another choice of orbitals often changes a share by 10 to 60% of itself, and typically moves a centre by 0.1 eV, or by 0.3 for an early metal's d and 0.7 for a metal's p."}, "notes": ["Our DFT code projects the states on free atoms' orbitals, made orthogonal by Löwdin's method, and our own script averages over energy, so counts and shares are approximate.", "A shell's centre is the mean energy of the middle 80% of its filled states, over all its element's atoms, and its marks are the means around their 10% and 90% points. Its count includes its share of the bonds, so a formally empty shell has one too.", "In our tests against measurement (in arXiv:1505.05245 and arXiv:2007.11150), r²SCAN put the d states of Zn and Cd 1.6 to 3.2 eV too high.", "Energies are from the Fermi level, and states are counted down to −17 eV. A shell may have gaps between its marks, so its centre is a mean and needn't be a level. Weight in a distant band can pull a mark far out, and the centre too.", "Densities of states are of both spins, and are converged to about 5%, except beside narrow peaks and in dips. Those at the Fermi level are averaged over about 0.1 eV, so beside a steep edge they take in its tail.", "The rest of the states lies in shells that aren't named, such as most elements' outer s, or in no orbital, as between the atoms. Most metals' empty p shells aren't projected on, so their neighbours' counts and shares take in part of that weight.", "The empty d shell of Ba is projected on for the shares, and not for the counts.", "The d shell of Ba is wide enough to take in part of the neighbours' states, so its weight at the Fermi level can be too high.", "These states are calculated without spin–orbit coupling, which would split Ba 5p and In 5p."], "structure": {"cell": {"a": 4.866, "c": 11.832}, "sites": [["Ba", "2a", 0, 0, 0], ["Mg", "4b", 0, 0.5, 0.2467], ["Zn", "2a", 0, 0, 0.6193], ["In", "2a", 0, 0, 0.3893]], "relaxed_in": "r²SCAN", "starting_structure": "a calculated one from the Open Quantum Materials Database"}, "values": {"filled_shells": {"Ba 5p": {"electrons_per_atom": 6.0, "centre_eV": -13.71, "lower_mark_eV": -13.8, "upper_mark_eV": -13.6}, "Zn 3d": {"electrons_per_atom": 10.0, "centre_eV": -7.18, "lower_mark_eV": -7.3, "upper_mark_eV": -7.1}, "In 5s": {"electrons_per_atom": 1.7, "centre_eV": -5.28, "lower_mark_eV": -6.8, "upper_mark_eV": -2.0}, "In 5p": {"electrons_per_atom": 3.6, "centre_eV": -1.41, "lower_mark_eV": -4.0, "upper_mark_eV": -0.2}}, "states_at_the_fermi_level_per_eV_per_atom": 0.61, "mean_states_per_eV_per_atom_in_ranges_from_the_fermi_level": {"−1.5 to 0 eV": 0.57, "−0.3 to 0 eV": 0.76, "0 to 0.3 eV": 0.52, "0 to 1.5 eV": 0.39}, "shares_at_the_fermi_level_percent": {"Ba 5d": 34, "In 5p": 31, "In 5s": 1, "the rest": 34}, "states_at_the_fermi_level_per_eV_per_atom_of_its_element": {"Ba 5d": 1.04, "Zn 3d": 0.006, "In 5s": 0.043, "In 5p": 0.93}}, "ground_state": {"method": "r²SCAN", "program": "our DFT code", "energy_above_hull_meV_per_atom": 40, "magnetic_order": "none"}, "notes_on_the_results": {"notes": ["Within 1.5 eV of the Fermi level the density of states, per eV and atom and averaged over about 0.1 eV, is highest (0.95) at −0.30 eV. It stays above half of that from −0.72 to +0.18 eV. Within 1.5 eV of the Fermi level it is lowest (0.23) at +1.20 eV."]}, "run_times": {"this_property": ["Our DFT code, r²SCAN single point with density of states, 2 runs (5 atoms, 8×8×8 k-mesh, 15×15×15 k-mesh for the density of states): 48 to 59 s each on 4 vCPUs (AMD EPYC).", "Of these, the runs added for the analysis of the shells (methods run: r²SCAN) used 3.2 vCPU-minutes.", "Of these, the runs added for the analysis of the Fermi level (methods run: r²SCAN) used 3.9 vCPU-minutes.", "A calculation may also rest on runs that weren't added for it."]}}